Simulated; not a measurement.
{"formula": "CoNi2", "space_group": "C2/m", "property": "orbital make-up of the electronic states", "method": {"name": "r²SCAN, with Löwdin's projections of the states", "program": "our DFT code", "known_error": "In our tests on 61 crystals, our DFT code and VASP agreed within 0.05 eV on a centre and 1 point on a share nine times in ten, but another choice of orbitals often changes a share by 10 to 60% of itself, and typically moves a centre by 0.1 eV, or by 0.3 for an early metal's d and 0.7 for a metal's p."}, "notes": ["Our DFT code projects the states on free atoms' orbitals, made orthogonal by Löwdin's method, and our own script averages over energy, so counts and shares are approximate.", "A shell's centre is the mean energy of the middle 80% of its filled states, over all its element's atoms, and its marks are the means around their 10% and 90% points. Its count includes its share of the bonds, so a formally empty shell has one too.", "Energies are from the Fermi level, and states are counted down to −12 eV. A shell may have gaps between its marks, so its centre is a mean and needn't be a level. Weight in a distant band can pull a mark far out, and the centre too.", "Densities of states are of both spins, and are converged to about 5%, except beside narrow peaks and in dips. Those at the Fermi level are averaged over about 0.1 eV, so beside a steep edge they take in its tail.", "The rest of the states lies in shells that aren't named, such as most elements' outer s, or in no orbital, as between the atoms. Most metals' empty p shells aren't projected on, so their neighbours' counts and shares take in part of that weight.", "The remaining notes are on the crystal's structure and ground state.", "r²SCAN puts the magnetic metals Cr, Fe and Co too low in energy beside many of their compounds, so one that has been made can seem unstable, most of all where that element is among its competing phases.", "r²SCAN can give a metal moments that are too large, or that the real one lacks, and can choose the wrong order."], "values": {"filled_shells": {"Co 3d": {"electrons_per_atom": 7.7, "centre_eV": -3.04, "lower_mark_eV": -5.1, "upper_mark_eV": -1.0}, "Ni 3d": {"electrons_per_atom": 8.8, "centre_eV": -2.43, "lower_mark_eV": -4.5, "upper_mark_eV": -0.9}}, "states_at_the_fermi_level_per_eV_per_atom": 0.96, "mean_states_per_eV_per_atom_in_ranges_from_the_fermi_level": {"−1.5 to 0 eV": 1.49, "−0.3 to 0 eV": 0.96, "0 to 0.3 eV": 0.98, "0 to 1.5 eV": 0.9}, "shares_at_the_fermi_level_percent": {"Ni 3d": 61, "Co 3d": 29, "the rest": 10}, "states_at_the_fermi_level_per_eV_per_atom_of_its_element": {"Co 3d": 0.82, "Ni 3d": 0.88}}, "structure": {"cell": {"a": 9.122, "b": 2.455, "c": 5.86, "beta": 104.78}, "sites": [["Co", "4i", 0.0277, 0, 0.3089], ["Ni", "4i", 0.3047, 0, 0.3599], ["Ni", "4i", 0.3634, 0, 0.9743]], "relaxed_in": "r²SCAN", "starting_structure": "a calculated one from the Alexandria database"}, "ground_state": {"method": "r²SCAN", "program": "our DFT code", "energy_above_hull_meV_per_atom": 24, "magnetic_order": "ferromagnetic"}, "notes_on_the_results": {"notes": ["Within 1.5 eV of the Fermi level the density of states, per eV and atom and averaged over about 0.1 eV, is highest (3.38) at −1.35 eV. It stays above half of that from −2.28 to −1.12 eV, which reaches beyond those 1.5 eV. Within 1.5 eV of the Fermi level it is lowest (0.33) at the upper end of that range.", "The remaining notes are on the crystal's structure and ground state.", "Another structure of this formula, one from Alexandria in space group Immm, lies 18 meV per atom below the crystal."]}, "run_times": {"this_property": ["Our DFT code, r²SCAN single point with density of states (6 atoms, 1,575 k-points, 9,408-point k-mesh for the density of states, spin-polarised): 1.8 min on 16 vCPUs (AMD EPYC)."]}}